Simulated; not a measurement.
{"formula": "Cu2NiSi", "space_group": "I-4m2", "property": "relaxed structure and formation energy", "method": {"name": "r²SCAN", "program": "dft", "known_error": "On alloys and other crystals with few anions or none in our tests, it missed measured formation enthalpies by 0.05 eV per atom and volumes by 1.5% on average. Its competing phases and elements may have used any of our builds. Put on one zero, their energies agreed within 0.13 meV per atom in nine of ten, but about one magnetic run in fifty ended in another state."}, "notes": ["A learned potential took the relaxation's first steps, and DFT finished it. No distortion of lower symmetry was looked for, except any that an order of spins or orbitals brings, so the crystal may be unstable against one.", "The hull is built from a list of measured and predicted phases of these elements, in the same method. Most of those were relaxed by a learned potential and then loosely by DFT, which in a few left the potential's cell as it was.", "In our tests the cohesive energies of 22 transition metals missed by 0.4 eV per atom on average, and a compound carries its elements' errors in proportion.", "The states at the Fermi level are averaged over about 0.1 eV.", "A label such as Cu1 counts that element's sites, in the structure's order.", "The formation energy is relative to fcc Cu, ferromagnetic fcc Ni and diamond Si.", "Our list of phases has no other structure of this formula, so none was compared."], "structure": {"cell": {"a": 3.605, "c": 6.852}, "sites": [["Cu", "2a", 0, 0, 0], ["Cu", "2c", 0, 0.5, 0.25], ["Ni", "2b", 0, 0, 0.5], ["Si", "2d", 0, 0.5, 0.75]], "relaxed_in": "r²SCAN", "before_relaxation": {"source": "a calculated one from the Alexandria database", "space_group": "I-4m2", "cell": {"a": 3.599, "c": 7.12}, "sites": [["Cu", "2a", 0, 0, 0], ["Cu", "2c", 0, 0.5, 0.25], ["Ni", "2b", 0, 0, 0.5], ["Si", "2d", 0, 0.5, 0.75]]}}, "values": {"formation_energy_eV_per_atom": -0.179, "energy_above_hull_meV_per_atom": 70, "cohesive_energy_eV_per_atom": 4.46, "band_gap_eV": 0.0, "states_at_fermi_level_per_eV_per_atom": 0.39, "unenhanced_sommerfeld_coefficient_mJ_per_K2_per_mol_of_atoms": 0.93, "density_g_per_cm3": 7.98, "volume_Å3_per_atom": 11.13, "magnetic_order": "none", "dimensions_of_bonding": 3, "is_polar": false, "nearest_neighbours_Å": {"Cu–Cu": 2.49, "Cu–Ni": 2.49, "Cu–Si": 2.49}, "neighbours": {"Cu1": "4 Cu at 2.49 Å, 4 Si at 2.49 Å and 4 Ni at 2.55 Å [cuboctahedron]", "Cu2": "4 Cu at 2.49 Å, 4 Ni at 2.49 Å and 4 Si at 2.55 Å [cuboctahedron]", "Ni": "8 Cu (4 at 2.49 and 4 at 2.55 Å) and 4 Si at 2.49 Å [cuboctahedron]", "Si": "8 Cu (4 at 2.49 and 4 at 2.55 Å) and 4 Ni at 2.49 Å [cuboctahedron]"}, "shortest_distances_of_other_pairs_Å": {"Ni–Ni": 3.6, "Si–Si": 3.6}, "lowest_mixture_of_other_formulas": [{"formula": "Cu4Si", "space_group": "P2_13", "share_of_atoms": 0.625, "formation_energy_eV_per_atom": -0.081, "structure_is_from": "our own calculations"}, {"formula": "Ni2Si", "space_group": "Pnma", "share_of_atoms": 0.375, "formation_energy_eV_per_atom": -0.529, "structure_is_from": "the Materials Project"}], "energy_above_that_mixture_meV_per_atom": 70}, "notes_on_the_results": {"notes": ["No lower state came from starting with parallel or opposed spins."]}, "run_times": {"relaxation_and_ground_state": ["The learned potential PET-OMat, first guess at the structure, which DFT may not use (4 atoms): 10 s on 4 vCPUs (AMD EPYC).", "r²SCAN single point, 9 runs: from 6 s (4 atoms, 800 k-points, light settings) to 18 s (8 atoms, 400 k-points, spin-polarised, light settings) on 4 vCPUs (AMD EPYC), summing to 95 s.", "r²SCAN single point (8 atoms, 500 k-points, spin-polarised, light settings): 12 s on 16 vCPUs (AMD EPYC).", "r²SCAN relaxation (4 atoms, 864 k-points, 9 steps): 18 s on 4 vCPUs (AMD EPYC).", "r²SCAN relaxation (4 atoms, 4,800 k-points, 8 steps): 20 s on 16 vCPUs (AMD EPYC).", "r²SCAN single point with band energies (4 atoms, 972 k-points, bands at 392 k-points): 16 s on 4 vCPUs (AMD EPYC).", "Together these used 18 vCPU-minutes."]}}